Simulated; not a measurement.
{"formula": "Y5Te8", "space_group": "C2/m", "property": "plasma frequency and Fermi velocity", "method": {"name": "r²SCAN+rVV10", "program": "The DFT code and BoltzTraP2 26.3.1", "known_error": "In our tests on 28 metals, its plasma frequencies missed the measured ones by 13% in the median and were mostly too high, most of all in the magnets Fe and FeSn, at 1.7 and 2.6 times the measured."}, "notes": ["BoltzTraP2 interpolated the bands from 143 irreducible k-points. The sums over the Fermi surface are at 300 K, without spin–orbit coupling. The plasma frequency is Drude's, unscreened. All electrons are taken to have one mean free path λ, which isn't calculated. Correlations that make electrons heavier are left out."], "structure": {"cell": {"a": 14.29, "b": 8.664, "c": 10.23, "beta": 133.11}, "sites": [["Y", "2a", 0, 0, 0], ["Y", "4h", 0, 0.2612, 0.5], ["Y", "4i", 0.2695, 0, 0.0087], ["Te", "4i", 0.029, 0, 0.3241], ["Te", "4i", 0.4501, 0, 0.663], ["Te", "8j", 0.2095, 0.2423, 0.1718]], "relaxed_in": "r²SCAN+rVV10", "starting_structure": "a calculated one from the Alexandria database"}, "values": {"plasma_frequency_eV": 1.77, "rms_fermi_velocity_1e5_m_per_s": 3.22, "resistivity_times_mean_free_path_1e-16_ohm_m2": 53.7, "lowest_plasma_frequency_eV": 1.36, "highest_plasma_frequency_eV": 1.97, "resistivity_times_mean_free_path_along_best_axis_1e-16_ohm_m2": 43.4, "resistivity_times_mean_free_path_along_worst_axis_1e-16_ohm_m2": 94.7}, "ground_state": {"method": "r²SCAN+rVV10", "program": "dft", "energy_above_hull_meV_per_atom": 82, "magnetic_order": "none"}, "notes_on_the_results": {"notes": ["The plasma frequency is 1.97 eV along b, 1.91 at 3° from the normal to the ab plane and 1.36 at 3° from a, with a root mean square of 1.77. On their own k-mesh, these sums have 0.41 states per eV and atom at the Fermi level.", "The resistivity times λ is 43.4 × 10⁻¹⁶ Ω m² along b, 45.0 at 2° from the normal to the ab plane and 94.7 at 2° from a, with a harmonic mean of 53.7.", "The remaining notes are on the crystal's structure and ground state.", "Spin–orbit coupling takes the ground state's density of states at the Fermi level from 0.41 to 0.29 per eV per atom."]}, "run_times": {"this_property": ["r²SCAN+rVV10 single point with band energies, 3 runs (13 atoms, 96 k-points): from 17 s (bands at 55 k-points) to 32 s (bands at 320 k-points) on 16 vCPUs (AMD EPYC), summing to 75 s.", "BoltzTraP2, band interpolation and Boltzmann transport, 2 runs (13 atoms, 5 bands): 2 s (55 irreducible k-points) and 2 s (143 irreducible k-points) on 4 vCPUs (AMD EPYC).", "Together these used 20 vCPU-minutes."]}}